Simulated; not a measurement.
{"formula": "Mg5NiO6", "space_group": "C2/m", "property": "electronic permittivity and Born charges", "method": {"name": "HSE06 perturbation theory, with the ions held, on the structure from r²SCAN+U (U = 2.4 eV on Ni), in its magnetic order", "program": "dft", "known_error": "In our tests of HSE06 on 15 magnetic insulators, beside four in which it gave no value or didn't finish, the electronic permittivity was typically 6% from the measured one, and no crystal's mean error was much over 10%, except in two compounds of Eu, whose values were 20 and 51% too high."}, "notes": ["The indices and the reflectance, at normal incidence, hold well below the gap and above the vibrations, and the polarisability is by Clausius and Mossotti's relation. A single permittivity is a mean over directions, and the single index and the reflectance follow from the mean electronic permittivity. The principal indices are listed lowest first, and the birefringence is their spread.", "Tensors have x along a and y in the plane of a and b, and a Born tensor is that of the atom at its site's listed position, with a row for each direction of the field. An element's sites are numbered in the structure's order.", "The structure's stability wasn't tested in HSE06.", "The remaining notes are on the crystal's structure and ground state.", "In our tests on oxides of divalent Mn or Ni, the gap in r²SCAN with a U was mostly too narrow, by up to 1.8 eV.", "r²SCAN+U can choose the wrong magnetic order, or give one to a crystal that really has none."], "caution": "Some of these results are doubtful; see the notes after them.", "structure": {"cell": {"a": 5.143, "b": 8.908, "c": 5.142, "beta": 109.47}, "sites": [["Mg", "2a", 0, 0, 0], ["Mg", "4g", 0, 0.3349, 0], ["Mg", "4h", 0, 0.1669, 0.5], ["Ni", "2d", 0, 0.5, 0.5], ["O", "4i", 0.2484, 0, 0.7515], ["O", "8j", 0.2485, 0.1676, 0.2486]], "relaxed_in": "r²SCAN+U (U = 2.4 eV on Ni)", "starting_structure": "a calculated one from the Alexandria database"}, "values": {"electronic_permittivity": 3.24, "refractive_index": 1.8, "principal_refractive_indices": [1.799, 1.801, 1.801], "birefringence": 0.002, "reflectance_below_the_gap": 0.082, "electronic_polarisability_Å3_per_formula_unit": 11.3, "electronic_permittivity_tensor": [[3.24, 0, 0], [0, 3.24, 0], [0, 0, 3.24]], "born_charges_e": [{"site": "Mg1", "mean": 2.07, "tensor": [[2.15, 0, 0.01], [0, 1.87, 0], [-0.01, 0, 2.18]]}, {"site": "Mg2", "mean": 2.07, "tensor": [[1.94, 0, 0], [0, 2.08, 0], [0, 0, 2.18]]}, {"site": "Mg3", "mean": 2.0, "tensor": [[2.08, 0, 0], [0, 2.08, 0], [0, 0, 1.84]]}, {"site": "Ni", "mean": 1.84, "tensor": [[1.85, 0, -0.01], [0, 1.86, 0], [0.01, 0, 1.82]]}, {"site": "O1", "mean": -1.99, "tensor": [[-2.11, 0, 0.17], [0, -1.87, 0], [0.17, 0, -1.99]]}, {"site": "O2", "mean": -2.01, "tensor": [[-1.95, 0.13, -0.09], [0.09, -2.08, 0.15], [-0.09, 0.15, -2.01]]}]}, "ground_state": {"method": "r²SCAN+U", "program": "dft", "energy_above_hull_meV_per_atom": 4, "magnetic_order": "antiferromagnetic"}, "notes_on_the_results": {"notes": ["The field's k-mesh was a little too coarse. So HSE06's response is corrected by half of the change that PBEsol+U shows from that mesh to a converged one, since HSE06's electronic permittivity changed by about that share in our tests. Uncorrected, the mean electronic permittivity is 3.22."]}, "run_times": {"this_property": ["HSE06 single point (24 atoms, 12 k-points, spin-polarised): 16 s on 16 vCPUs (AMD EPYC).", "HSE06 DFPT permittivity and Born charges with their ground state (24 atoms, 12 k-points, spin-polarised): 15 min on 16 vCPUs (AMD EPYC).", "PBEsol+U single point (24 atoms, 45 k-points, spin-polarised): 13 s on 4 vCPUs (AMD EPYC).", "PBEsol+U single point (24 atoms, 245 k-points, spin-polarised): 13 s on 16 vCPUs (AMD EPYC).", "PBEsol+U single point with band energies, 3 runs (24 atoms, 245 k-points, spin-polarised): from 17 s (bands at 74 k-points) to 22 s (bands at 80 k-points) on 16 vCPUs (AMD EPYC), summing to 57 s.", "PBEsol+U DFPT permittivity and Born charges with their ground state, 2 runs (24 atoms, spin-polarised): 57 s (12 k-points) and 3.2 min (45 k-points, 96-point k-mesh for the field's response in a reduced basis) on 16 vCPUs (AMD EPYC).", "Together these used 5.4 vCPU-hours."]}}